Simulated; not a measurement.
{"formula": "LuNiGe3", "space_group": "Cmmm", "property": "Seebeck coefficient against doping and temperature", "of": {"carriers": "holes"}, "method": {"name": "Boltzmann equation at a constant relaxation time, on r²SCAN's bands with spin–orbit coupling", "program": "The DFT code and BoltzTraP2 26.3.1", "known_error": "In our tests on six undoped semimetals at 300 K, it had the wrong sign in four, and missed the measured coefficients by 9 to 177 μV/K. In later tests with the DFT code on ScAs and WSi₂, whose bands overlap by over 1 eV, it had the right signs, and missed their small coefficients by up to 7 μV/K. Our only test on a doped crystal whose bands overlap by over 0.1 eV in r²SCAN was Cu₃SbSe₄, which is really a semiconductor, and there it missed measured coefficients by up to 340 μV/K."}, "notes": ["Each mass is that of one parabolic band with as many holes and the same conductivity or Seebeck coefficient. Those are of the holes alone, and count the undoped crystal's own among them.", "The values without an axis are for grains of all orientations side by side.", "While one sign of carrier conducts, the coefficient depends on how the relaxation time changes with energy, and not on its length. The second set of values has scattering in proportion to the density of states, which in doped crystals missed measurements by more, nearly always falling short, and sometimes had the wrong sign. Among undoped semimetals it had the measured sign in CoSi, NbP, NbAs, TaAs and ScAs, but on r²SCAN's bands not in Fe₂VAl.", "Doping only moves the Fermi level in the static crystal's bands, which is crude at 10²¹ per cm³. Phonon drag and polarons are left out, and whether the crystal can be so doped or so heated isn't calculated."], "caution": "Some of these results are doubtful; see the notes after them.", "structure": {"cell": {"a": 4.044, "b": 21.333, "c": 4.014}, "sites": [["Lu", "4i", 0, 0.1685, 0], ["Ni", "4j", 0, 0.3887, 0.5], ["Ge", "4i", 0, 0.4425, 0], ["Ge", "4j", 0, 0.0579, 0.5], ["Ge", "4j", 0, 0.2831, 0.5]], "relaxed_in": "r²SCAN", "starting_structure": "a calculated one from the Materials Project"}, "values": {"seebeck_coefficient_microvolt_per_K": null}, "ground_state": {"method": "r²SCAN", "program": "dft", "energy_above_hull_meV_per_atom": 6, "magnetic_order": "none"}, "notes_on_the_results": {"notes": ["The interpolation puts a band edge 55 meV beyond every calculated level, which is more than our check allows. So the figures are only a guide, and aren't counted as this crystal's values.", "The undoped crystal's own electrons and holes change the coefficient by 10 μV/K or more up to 10²¹ per cm³ at 300 K, up to 10²¹ at 600 K and up to 10²¹ at 900 K, and the second set's often at heavier doping and lower temperature too. Those values hang on the overlap, and on giving electrons and holes the same relaxation time.", "The bands have an overlap of 2.35 eV, against an overlap of 2.30 eV without spin–orbit coupling. A narrow gap or an overlap can change much with the method, and these results with it.", "Within 0.3 eV of their top, the valence bands have maxima at a point near k = (0.11, 0.99, 0.21) (4 valleys) and at a point near k = (0.23, 0, 0.05) (4 valleys, 0.01 eV lower). Here k is in the reciprocal axes of the conventional cell. Valleys with a barrier of under 15 meV between them count as one.", "BoltzTraP2 interpolated the bands from 824 k-points that symmetry leaves distinct, and misses further points in and around the overlap by about 11 meV.", "If the real crystal has a gap, even HSE06 may leave it too narrow or closed, since the structure was relaxed without one, which can move the bonds that set it.", "The undoped values hang on the overlap, and the coefficient above all on the assumption that electrons and holes have the same relaxation time.", "The highest power factor is sought among the dopings of 10¹⁷ to 10²¹ per cm³ that give the coefficient the carriers' own sign, and leave the Fermi level within 0.5 eV of the overlap. At 300 and 600 K it is still rising at one of those limits. At 300, 600 and 900 K its coefficient is under 100 μV/K in size, so the carriers' own conduction of heat would leave a poor thermoelectric."]}, "run_times": {"this_property": ["r²SCAN+SOC single point with band energies, 7 runs (10 atoms, 280 k-points): from 31 s (bands at 50 k-points) to 56 s (bands at 131 k-points) on 16 vCPUs (AMD EPYC), summing to 5.2 min.", "BoltzTraP2, band interpolation and Boltzmann transport (10 atoms, 16 bands, 824 irreducible k-points): 45 s on 4 vCPUs (AMD EPYC).", "BoltzTraP2, band interpolation and search for valleys (10 atoms, 16 bands, 824 irreducible k-points): 30 s on 4 vCPUs (AMD EPYC).", "Together these used 88 vCPU-minutes."]}}